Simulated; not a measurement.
{"formula": "C6H14Cl4N4", "space_group": "Pnnm", "property": "relaxed structure and formation energy", "method": {"name": "r²SCAN+rVV10", "program": "dft", "known_error": "On molecular and organic crystals with hydrogen in our tests, none with a Hubbard U, it put 14 formation energies 0.1 eV per atom below their measured enthalpies, and made volumes 5% too small, on average. Its competing phases and elements may have used any of our builds. Put on one zero, their energies agreed within 0.13 meV per atom in nine of ten, but about one magnetic run in fifty ended in another state."}, "notes": ["The hull is built from a list of measured and predicted phases of these elements, in the same method. Most of those were relaxed by a learned potential and then loosely by DFT, which in a few left the potential's cell as it was.", "The formation energy leaves out zero-point energy, which matters with so much hydrogen, and in our tests those of compounds rich in N–H bonds lay 0.06 to 0.19 eV per atom below their measured enthalpies.", "The cohesive energy is relative to free atoms, and not to free molecules.", "An organic compound can lie far above the hull and still keep, since its bonds change only over high barriers.", "The groups are judged by their atoms' distances, and leave out bonds to metals.", "A label such as C1 counts that element's sites, in the structure's order.", "The formation energy is relative to graphite, H₂ molecules, N₂ molecules and Cl₂ molecules.", "Our list of phases has no other structure of this formula, so none was compared.", "In a crystal of molecules, the gap in r²SCAN+rVV10 was typically 35 to 45% narrower than by G₀W₀ in our tests."], "structure": {"cell": {"a": 7.956, "b": 9.686, "c": 7.27}, "sites": [["C", "4e", 0, 0, 0.1893], ["C", "8h", 0.1366, 0.0536, 0.0954], ["H", "4e", 0, 0, 0.3381], ["H", "8h", 0.1217, 0.6389, 0.3646], ["H", "8h", 0.1896, 0.5281, 0.1977], ["H", "8h", 0.23, 0.1884, 0.2854], ["N", "8h", 0.2267, 0.6055, 0.2928], ["Cl", "4g", 0.1706, 0.384, 0], ["Cl", "4g", 0.3961, 0.8013, 0]], "relaxed_in": "r²SCAN+rVV10", "before_relaxation": {"source": "a measured one from the Crystallography Open Database", "space_group": "Pnnm", "cell": {"a": 8.053, "b": 9.668, "c": 7.35}, "sites": [["C", "4e", 0, 0, 0.188], ["C", "8h", 0.1345, 0.0546, 0.0942], ["H", "4e", 0, 0, 0.306], ["H", "8h", 0.141, 0.6371, 0.356], ["H", "8h", 0.2005, 0.5461, 0.219], ["H", "8h", 0.238, 0.1751, 0.265], ["N", "8h", 0.2299, 0.6082, 0.2949], ["Cl", "4g", 0.1761, 0.3881, 0], ["Cl", "4g", 0.3991, 0.8038, 0]]}}, "values": {"formation_energy_eV_per_atom": -0.406, "energy_above_hull_meV_per_atom": 131, "cohesive_energy_eV_per_atom": 4.1, "band_gap_eV": 4.07, "gap_is_direct": false, "least_direct_gap_eV": 4.09, "density_g_per_cm3": 1.68, "volume_Å3_per_atom": 10.0, "magnetic_order": "none", "covalent_groups_of_non_metals_per_formula_unit": {"C6H14N4": 1}, "dimensions_of_bonding": 0, "is_polar": false, "nearest_neighbours_Å": {"H–N": 1.04, "C–H": 1.08, "C–C": 1.38, "H–Cl": 2.01}, "neighbours": {"C1": "1 H at 1.08 Å and 2 C at 1.38 Å (C–C–C 121°)", "C2": "2 C at 1.38 and 1.39 Å and 1 N at 1.45 Å", "H1": "1 C at 1.08 Å", "H2, H3 and H4": "1 N at 1.04 to 1.06 Å, facing 1 Cl at 2.01 to 2.15 Å (N–H···Cl 160 to 176°)", "N": "3 H (2 at 1.04 and 1 at 1.06 Å) and 1 C at 1.45 Å", "Cl1": "2 H at 2.01 Å (91° apart)", "Cl2": "4 H (2 at 2.13 and 2 at 2.15 Å)"}, "lowest_mixture_of_other_formulas": [{"formula": "NH4Cl", "space_group": "P-43m", "share_of_atoms": 0.75, "formation_energy_eV_per_atom": -0.706, "structure_is_from": "the Materials Project"}, {"formula": "C", "share_of_atoms": 0.208}, {"formula": "C2Cl6", "space_group": "Pnma", "share_of_atoms": 0.024, "formation_energy_eV_per_atom": -0.301, "structure_is_from": "the Materials Project"}, {"formula": "N2", "space_group": "P4_2/mnm", "share_of_atoms": 0.018, "formation_energy_eV_per_atom": -0.047, "structure_is_from": "the Materials Project"}], "energy_above_that_mixture_meV_per_atom": 131}, "measured": ["Measured at 150 K: a = 8.053 Å, b = 9.668 Å and c = 7.350 Å (Journal of Organic Chemistry, 2023; COD 4039022). The relaxed volume is 2.1% smaller. In the measured cell, the relaxed fractional coordinates put every atom but H within 0.06 Å of its measured place, and every H within 0.25 Å. A measured place of H is often rough, above all where it was found with X-rays, which hardly see H and put it too near the atom that it is bonded to.", "Measured: volume 10.22 Å³/atom (150 K, diffraction)."], "notes_on_the_results": {"notes": ["DFT reaches this structure both by itself and after a learned potential has taken the relaxation's first steps. No distortion of lower symmetry was looked for, except any that an order of spins or orbitals brings, so the crystal may be unstable against one.", "The strongest bonds, judged by their lengths, form separate C₆H₁₄N₄ groups and single Cl atoms, and the shortest contact between those is H–Cl at 2.01 Å. Between atoms other than H it is N–Cl at 3.06 Å.", "The relaxed crystal is itself among the listed phases, and the Materials Project or the COD lists a sample in its space group.", "No moments survive from a start with parallel spins.", "The band gap is indirect, from the zone-boundary point k = (0, 0.5, 0.5) to a point near k = (0, 0.33, 0). The least direct gap lies at the zone-boundary point k = (0.5, 0.5, 0). Here k is in the reciprocal axes of the conventional cell."]}, "run_times": {"relaxation_and_ground_state": ["The learned potential PET-MAD, first guess at the structure, which DFT may not use (56 atoms): 30 s on 4 vCPUs (AMD EPYC).", "r²SCAN+rVV10 single point, 2 runs (56 atoms, spin-polarised): 12 s (24 k-points) and 14 s (3×3×3 k-mesh) on 16 vCPUs (AMD EPYC).", "r²SCAN+rVV10 relaxation, 4 runs (56 atoms): from 9 s (72 k-points, 2 steps) to 23 s (24 k-points, 9 steps) on 16 vCPUs (AMD EPYC), summing to 63 s.", "r²SCAN+rVV10 single point with band energies, 2 runs (56 atoms, 24 k-points): 16 s (bands at 44 k-points) and 19 s (bands at 46 k-points) on 16 vCPUs (AMD EPYC).", "Together these used 35 vCPU-minutes."]}}